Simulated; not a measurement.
{"formula": "Sc4Zr2N3S3", "space_group": "C2/c", "property": "electric field gradients and quadrupole couplings", "method": {"name": "r²SCAN", "program": "dft", "known_error": "In our tests on 74 crystals, 83 quadrupole couplings of various elements lay typically 10% from the measured ones, and within 25% four times in five, though small ones can be far off."}, "notes": ["The gradients are for atoms at rest. Vzz is the tensor's principal value of largest size. A coupling is the size of eQVzz/h, for the isotope's tabulated quadrupole moment Q (Stone, IAEA, INDC(NDS)-0833, 2021). A site's number counts its element's sites in the structure's order."], "caution": "Some of these results are doubtful; see the notes after them.", "structure": {"cell": {"a": 10.094, "b": 5.839, "c": 12.3, "beta": 105.86}, "sites": [["Sc", "8f", 0.1166, 0.0806, 0.1003], ["Sc", "8f", 0.2153, 0.0848, 0.3997], ["Zr", "8f", 0.0509, 0.4164, 0.902], ["N", "4c", 0.25, 0.25, 0], ["N", "8f", 0.0849, 0.2449, 0.4999], ["S", "4e", 0, 0.9179, 0.25], ["S", "8f", 0.1675, 0.4155, 0.2497]], "relaxed_in": "r²SCAN", "starting_structure": "a calculated one from the Open Quantum Materials Database"}, "values": {"sites": {"Sc1": {"Vzz_1e21_V_per_m2": -0.16, "asymmetry": 0.23, "Vzz_axis": "at 15° to its shortest bond (to N)", "isotope": "45Sc", "quadrupole_coupling_size_MHz": 0.84, "highest_NQR_line_MHz": 0.179}, "Sc2": {"Vzz_1e21_V_per_m2": -0.22, "asymmetry": 0.34, "Vzz_axis": "towards a neighbouring N", "isotope": "45Sc", "quadrupole_coupling_size_MHz": 1.16, "highest_NQR_line_MHz": 0.246}, "Zr": {"Vzz_1e21_V_per_m2": 1.04, "asymmetry": 0.08, "isotope": "91Zr", "quadrupole_coupling_size_MHz": 4.43, "highest_NQR_line_MHz": 1.33}, "N1": {"Vzz_1e21_V_per_m2": -0.55, "asymmetry": 0.04, "isotope": "14N", "quadrupole_coupling_size_MHz": 0.271, "highest_NQR_line_MHz": 0.206}, "N2": {"Vzz_1e21_V_per_m2": 0.29, "asymmetry": 0.95, "isotope": "14N", "quadrupole_coupling_size_MHz": 0.143, "highest_NQR_line_MHz": 0.141}, "S1": {"Vzz_1e21_V_per_m2": 3.27, "asymmetry": 0.36, "isotope": "33S", "quadrupole_coupling_size_MHz": 5.48, "highest_NQR_line_MHz": 2.8}, "S2": {"Vzz_1e21_V_per_m2": 3.31, "asymmetry": 0.32, "isotope": "33S", "quadrupole_coupling_size_MHz": 5.55, "highest_NQR_line_MHz": 2.82}}}, "ground_state": {"method": "r²SCAN", "program": "dft", "energy_above_hull_meV_per_atom": 47, "magnetic_order": "none"}, "notes_on_the_results": {"notes": ["At Sc1, a coarser mesh of k-points changes the gradient by 8%.", "At Sc2, a coarser mesh of k-points changes the gradient by 6%.", "At Zr, N1, N2, S1 and S2, a coarser mesh of k-points may change the gradient by up to a quarter, or by 0.04 × 10²¹ V/m² where it is small.", "Where the asymmetry is near 1, Vzz's sign and axis say little."]}, "run_times": {"this_property": ["r²SCAN single point with electric field gradients, 2 runs (24 atoms): 23 s (288 k-points) and 39 s (605 k-points) on 16 vCPUs."]}}